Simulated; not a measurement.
{"formula": "Y2MnCrO6", "space_group": "P2_1/c", "property": "surface energy and band edges", "of": {"face": "(0 0 1)", "terminations": ["2 O, with MnCr at 0.40 Å beneath it as cut", "Y2O2, with 2 O at 1.44 Å beneath it as cut"]}, "method": {"name": "r²SCAN+U (U = 1.7 eV on Mn and 1 eV on Cr) on a slab", "program": "dft"}, "notes": ["The cut breaks 20.0 Y–O (2.25 to 2.63 Å), 3.3 Cr–O (1.99 Å) and 3.3 Mn–O (1.90 Å) bonds per nm², for the two new faces together.", "The slab's two sides differ, so its energy and stress are their means, and any pair of numbers is in the order of the terminations.", "With a U, the d or f electrons at a face may have several states, and no other was sought.", "The slab is bare and stoichiometric. A learned potential (PET-OMat) chose its cut.", "The remaining notes are on the crystal's structure and ground state.", "In our tests on oxides, the gap in r²SCAN with a U missed measured ones by 0.5 eV on average, and was about as often too wide as too narrow.", "r²SCAN+U can choose the wrong magnetic order, or give one to a crystal that really has none."], "caution": "Some of these results are doubtful; see the notes after them.", "structure": {"cell": {"a": 5.291, "b": 5.679, "c": 9.047, "beta": 125.21}, "sites": [["Y", "4e", 0.2696, 0.0741, 0.7506], ["Mn", "2a", 0, 0, 0], ["Cr", "2d", 0.5, 0, 0.5], ["O", "4e", 0.1359, 0.0373, 0.2445], ["O", "4e", 0.2534, 0.6838, 0.0568], ["O", "4e", 0.3649, 0.1953, 0.0524]], "relaxed_in": "r²SCAN+U (U = 1.7 eV on Mn and 1 eV on Cr)", "starting_structure": "a calculated one from the Materials Project", "slab": {"atoms": 120, "thickness_A": 22.2, "surface_cell": {"a": 7.76, "b": 7.76, "gamma": 94.1}}}, "values": {"mean_surface_energy_J_per_m2": null, "ionisation_energy_eV": null, "electron_affinity_eV": null}, "ground_state": {"method": "r²SCAN+U", "program": "dft", "energy_above_hull_meV_per_atom": 26, "magnetic_order": "antiferromagnetic"}, "notes_on_the_results": {"notes": ["As cut, the slab has an electric field inside, from a polar cut or from charge that passes between its sides, and it wasn't relaxed. Another termination of this face needn't have one. Such a field tilts a slab's levels, and makes its energy depend on its thickness. So its figures are unreliable, and none is given as a value.", "The remaining notes are on the crystal's structure and ground state.", "Another structure of this formula, one from the Materials Project in space group P2_1/c too but with its atoms arranged differently, lies 17 meV per atom below the crystal."], "on_the_method": {"known_error": "None applies, since it gives no value."}}, "run_times": {"this_property": ["The learned potential PET-OMat, first guess at the structure, which DFT may not use (40 atoms): 13 s on 4 vCPUs (AMD EPYC).", "The learned potential PET-OMat, screening and relaxations of candidate slabs, 5 runs: from 89 s (at most 96 atoms, 1 face) to 11 min (at most 200 atoms, 9 faces) on 16 vCPUs, summing to 18 min.", "r²SCAN+U relaxation in a fixed cell, 10 runs (spin-polarised): from 77 s (40 atoms, 27 k-points, 5 steps) to 8.8 min (160 atoms, 3 k-points, cell with vacuum, 7 steps) on 16 vCPUs (AMD EPYC), summing to 39 min.", "r²SCAN+U relaxation in a fixed cell (240 atoms, 3 k-points, spin-polarised, cell with vacuum, 6 steps): 8.9 min on 32 vCPUs (AMD EPYC).", "r²SCAN+U single point, 19 runs (spin-polarised): from 45 s (40 atoms, 45 k-points) to 8.1 min (240 atoms, 3 k-points, cell with vacuum) on 16 vCPUs (AMD EPYC), summing to 61 min.", "r²SCAN+U single point, 2 runs (120 atoms, 49 k-points, spin-polarised, cell with vacuum): 18 to 48 min each on 32 vCPUs (AMD EPYC).", "r²SCAN+U single point with band energies, 5 runs (spin-polarised): from 17 s (40 atoms, 16 k-points, bands at 1 k-point) to 22 min (240 atoms, 3 k-points, bands at 11 k-points, cell with vacuum) on 16 vCPUs (AMD EPYC), summing to 46 min.", "HSE06 single point with band energies (40 atoms, 16 k-points, bands at 2 k-points, spin-polarised): 3.0 min on 16 vCPUs (AMD EPYC).", "HSE06 single point, 4 runs (spin-polarised, cell with vacuum): from 74 min (80 atoms, 4 k-points) to 6.8 h (160 atoms, 2 k-points) on 32 vCPUs, summing to 11 h.", "Together these used 430 vCPU-hours.", "These runs were for 6 cuts of its faces together."]}}